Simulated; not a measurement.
{"property": "capture of carriers at a defect's level", "host": "wurtzite AlN", "formula": "AlN", "space_group": "P6_3mc", "defect": "B on a site of Al next to O on a site of N", "symbol": "B_Al–O_N", "level": "(0/-1)", "series": ["Capture at the levels of B_Al–O_N in wurtzite AlN", "Capture at the (0/-1) level of B_Al in wurtzite AlN, alone and with a neighbouring defect", "Capture at the (0/-1) level of O_N in wurtzite AlN, alone and with a neighbouring defect"], "method": "Every value is calculated by DFT, and not measured, in our plane-wave PAW DFT code. Each is under its method's name: the screened hybrid HSE06; DD-r²SCAN, which is r²SCAN with a share of 1/ε∞ = 0.236 of unscreened exact exchange; the middle-range hybrid HISS; or plain r²SCAN, whose gap is too narrow. The cell has 160 sites, on r²SCAN's lattice, with one mean-value k-point and smooth cutoffs centred on 510 eV (HSE06 and HISS) and 540 eV (DD-r²SCAN and r²SCAN). Each charge's start came from a search of many sites, shapes and spins in r²SCAN and HSE06, on an earlier build. HSE06 relaxed those starts. To find two states that a downhill path joins, one charge's structure is then given the other charge and relaxed. Each method relaxed both states at those spins, and followed each along the line through the minima, with closed shells kept unpolarised. Lower electronic states were searched for at both minima's structures, and not at the other points. The points take a looser SCF tolerance than the default, which moved a test's energy by under 0.2 meV. Where the carrier leaves its orbital on the defect, the difference of the two curves is extended as a straight line. Levels have Kumagai and Oba's correction (Phys. Rev. B 89, 195205), and count from that method's own band edges. The ions beyond the cell are added, as a second vibration that a point charge displaces, to the relaxation energies, Huang–Rhys factors, light, barriers and cross-sections. Cross-sections follow Alkauskas, Yan and Van de Walle (Phys. Rev. B 90, 075202), on each method's anharmonic curves. All take HSE06's electron–phonon coupling with the bands within 26 meV of the edge, uncorrected for the cell's charge, and a point charge's Sommerfeld factor at HSE06's harmonic mean mass. That analysis is by our own code. There is no spin–orbit coupling, dispersion term, vibrational entropy or narrowing of the gap by vibrations.", "lab_check": {"result": "This kind missed most of the marks that were set before it was compared with measurements. Only its levels passed. The figures are HSE06's, mostly for Si, Ge and GaN, and no gate oxide or silicon nitride was checked.", "levels": "Passed in HSE06 and DD-r²SCAN, and missed in the other two. 55 of 57 were found, and missed by 0.13 eV on average (10% of the gap), and by up to 0.67. DD-r²SCAN's missed by 0.13, HISS's by 0.18 and r²SCAN's by 0.28. Differences within a host missed by 0.14 eV, which is 90% of their mean size, though those over 0.2 eV had the right sign in 93% of pairs. The only three in oxides (Ga₂O₃ and ZnO) were all about 0.4 eV too shallow (34 to 71% of their depth). HSE06's gaps of GaN and AlN are 8% too narrow, and the other hybrids' 5 to 16% too wide. Oxides' gaps may be further off.", "relaxation_energies": "Missed. 20 were too large by 0.17 eV on average (53% of the measured mean), as an offset and not a factor, and the other hybrids' were larger still. In GaN about 0.07 eV of that comes from how the measured ones are defined. Changes within a host were good to 28%, and those over 0.1 eV had the right sign in 96% of pairs. Ten phonon energies were 37% too low, largely as they leave out the ions beyond the cell.", "light": "Missed. All 16 energies were too low, by 0.45 eV on average (17%; DD-r²SCAN's missed by 12% and HISS's by 11%) and by up to 1.3 in ZnO, though changes over 0.2 eV within a host all had the right sign. Ten widths in GaN were within 11% on average, but their order was unreliable.", "cross_sections": "Missed badly. 30 of 44 got a value. The 16 that release under three times their relaxation energy were off by a median factor of 10, and by up to 10⁵. The other 14 were off by a median factor of about 6,000, and by up to 10¹⁰ or more, nearly all too low, as were all 7 at attractive centres.", "barriers": "Missed. The cross-sections' own had a value for only 11, which missed by 0.02 eV on average, or as much as their size. Of the 16 classical barriers on the curves, 8 were under 0.1 eV, and the rest were 0.12 to 2.3 eV. So a high barrier or a small cross-section here doesn't show that the real capture is slow."}, "known_error": "A random sample, of 69 levels of 25 defects, was repeated in HSE06 in a cell about twice as large, at one k-point. In gaps over 2 eV the levels moved by 0.3% of the gap on average, the relaxation energies by 1.5% of their mean and the barriers by 5% of theirs. In narrower gaps those were 1.3%, 7% and 27%, the last mostly in a few cases. Cross-sections typically moved under twofold, but at worst by over 10⁵ (in Ge). By the later, fuller set of those repeats, about one in nine distances between the minima, and one in seven Huang–Rhys factors, moved by 10% or more. Searching 26 crossings in all coordinates changed their barriers by about 20% of their mean, and lowered 5 by over 0.1 eV. In a small cell, VASP's HSE06 repeated 172 sums of the two relaxation energies to 0.3% of their mean in the wider gaps, and to 0.5% in the narrower. In one more it ended in another electronic state, and was 55% higher. A barrier that rests on an extended curve is rough. Searching 61 defects again, with three times the random moves, found a lower state at 7 of their 183 stable charges (4%).", "definitions": "Q is the mass-weighted distance along the straight line from the higher charge's minimum (x = 0) to the lower's (x = 1). A charge's relaxation energy is its energy at the other's structure above its own minimum. Its phonon energy is from the cell's curvature along Q about that minimum, and its Huang–Rhys factor counts the phonons in its relaxation. A barrier on the curves is the least classical energy at which the two states meet, with the carrier at its band's edge. Tunnelling or a crossing off the line can make a real activation energy far lower, and a repulsive centre's field adds to it. Marcus's is (released − λ)²/4λ, for the mean relaxation energy λ, where the two are within twofold. A capture is inverted if it releases more than the final charge's relaxation energy. Light's energies are vertical ones, between the level and that band's edge. They're given where they lie in the gap and both charges keep the carrier on the defect, and don't show that it glows. A width is at half height, for a Gaussian. It takes one vibration along the line for all those in the cell, and so is narrower than they would give wherever soft and stiff ones both take part. A cross-section is for direct capture by many phonons alone, into one final structure, and is the coefficient over √(3kT/m), with the density-of-states mass. It leaves out capture through excited or hydrogen-like states, other vibrations, Auger capture and light, so a real one can be far larger. The carrier is taken to be in its band, though many oxides trap holes by themselves. A host's atom between the sites, with an empty site beside it, has sometimes just swung aside by about 1 Å, with its bonds whole. A small v is a vacancy.", "band_gap_eV": {"HSE06": 5.59, "DD-r²SCAN": 6.65, "HISS": 6.62, "r²SCAN": 4.91}, "level_above_valence_band_eV": {"HSE06": 5.06, "DD-r²SCAN": 5.7, "HISS": 5.66, "r²SCAN": 4.55}, "distance_between_the_minima_u½Å": {"HSE06": 1.5, "DD-r²SCAN": 1.5, "HISS": 1.52, "r²SCAN": 1.49}, "longest_move_of_an_atom_Å": {"HSE06": 0.17, "DD-r²SCAN": 0.16, "HISS": 0.16, "r²SCAN": 0.17}, "part_of_each_relaxation_energy_from_ions_beyond_the_cell_eV": 0.2, "states": [{"charge": 0, "net_spin_μB": 1, "structure_in_HSE06": "One B lies 0.75 Å from a 4-fold site of Al, with 3 N at 1.59 to 1.60 Å and 1 Al at 2.46 Å. One O lies 0.32 Å from a 4-fold site of N, with 3 Al at 1.82 to 1.83 Å. Those two atoms are 2.96 Å apart.", "relaxation_energy_eV": {"HSE06": 1.4, "DD-r²SCAN": 1.49, "HISS": 1.54, "r²SCAN": 1.39}, "phonon_energy_meV": {"HSE06": 61, "DD-r²SCAN": 64, "HISS": 64, "r²SCAN": 61}, "Huang_Rhys_factor": {"HSE06": 21.0, "DD-r²SCAN": 22.0, "HISS": 23.0, "r²SCAN": 21.0}}, {"charge": -1, "net_spin_μB": 0, "structure_in_HSE06": "One B lies 0.91 Å from a 4-fold site of Al, with 3 N at 1.66 to 1.68 Å and 2 Al at 2.20 to 2.21 Å. One O lies 0.34 Å from a 4-fold site of N, with 3 Al at 1.81 to 1.83 Å. Those two atoms are 3.14 Å apart.", "relaxation_energy_eV": {"HSE06": 1.15, "DD-r²SCAN": 1.26, "HISS": 1.31, "r²SCAN": 1.11}, "phonon_energy_meV": {"HSE06": 71, "DD-r²SCAN": 73, "HISS": 74, "r²SCAN": 70}, "Huang_Rhys_factor": {"HSE06": 15.0, "DD-r²SCAN": 16.0, "HISS": 17.0, "r²SCAN": 15.0}}], "electron_capture": {"reaction": "B_Al–O_N(0) + e⁻ → B_Al–O_N(-1)", "centre": "neutral", "energy_released_eV": {"HSE06": 0.54, "DD-r²SCAN": 0.95, "HISS": 0.96, "r²SCAN": 0.36}, "barrier_on_the_curves_eV": {"DD-r²SCAN": 0.03, "HISS": 0.03}, "Marcus's_barrier_eV": {"HSE06": 0.11, "DD-r²SCAN": 0.03, "HISS": 0.04, "r²SCAN": 0.16}, "absorbed_light_that_frees_the_carrier_eV": {"HSE06": 1.94, "DD-r²SCAN": 2.44, "HISS": 2.5, "r²SCAN": 1.75}, "direct_multiphonon_cross_section_at_300_K_cm²": {"HSE06": 1.5e-15, "DD-r²SCAN": 2e-14, "HISS": 1.6e-14, "r²SCAN": 1.9e-16}, "its_range_among_the_hybrids_in_decades": 1.1, "in_HSE06": {"coupling_eV_per_u½Å": 0.13, "coupling_taken_at": "B_Al–O_N(-1)", "Sommerfeld_factor_at_300_K": 1.0, "coefficient_at_300_K_cm³_per_s": 3.2e-08, "cross_section_cm²": {"150 K": 1.4e-15, "450 K": 1.9e-15}, "its_activation_energy_near_300_K_eV": 0.01}}, "hole_capture": {"reaction": "B_Al–O_N(-1) + h⁺ → B_Al–O_N(0)", "centre": "attractive", "energy_released_eV": {"HSE06": 5.06, "DD-r²SCAN": 5.7, "HISS": 5.66, "r²SCAN": 4.55}, "barrier_rests_on_an_extended_curve_in": "r²SCAN", "barrier_on_the_curves_eV": {"HSE06": "over 2.5", "DD-r²SCAN": "over 2.5", "HISS": "over 2.5"}, "Marcus's_barrier_eV": {"HSE06": "over 2.5", "DD-r²SCAN": "over 2.5", "HISS": "over 2.5", "r²SCAN": 2.18}, "emitted_light_eV": {"HSE06": 3.66, "DD-r²SCAN": 4.2, "HISS": 4.12, "r²SCAN": 3.16}, "its_width_at_0_K_eV": {"HSE06": 0.78, "DD-r²SCAN": 0.81, "HISS": 0.82, "r²SCAN": 0.78}, "doubts_on_the_cross_section": "In HSE06 the capture releases over three times its relaxation energy, where one vibration gives far too little, and other routes usually take over. An attractive centre often captures much faster through its hydrogen-like states.", "direct_multiphonon_cross_section_at_300_K_cm²": {"HSE06": "under 1e-24", "DD-r²SCAN": "under 1e-24", "HISS": "under 1e-24", "r²SCAN": "under 1e-24"}, "in_HSE06": {"coupling_eV_per_u½Å": 0.025, "coupling_taken_at": "B_Al–O_N(0)", "Sommerfeld_factor_at_300_K": 16.0}}, "agreement_between_methods": {"the_level_lies": {"in the gap's upper half": "HSE06, DD-r²SCAN, HISS and r²SCAN"}, "the_lower_barrier_on_the_curves_is": {"the electron's": "HSE06, DD-r²SCAN, HISS and r²SCAN"}, "the_electron's_capture_is": {"not inverted": "HSE06, DD-r²SCAN, HISS and r²SCAN"}, "the_hole's_capture_is": {"inverted": "HSE06, DD-r²SCAN, HISS and r²SCAN"}, "range_of_λ_among_the_hybrids_as_percent_of_its_mean": 11}, "atoms_in_HSE06": {"orbital_that_takes_the_carrier": "By Löwdin's projections at x = 0.5 and one k-point, which can make like atoms differ, it has 43% on B1 (mostly p), 8% on Al4 (mostly p), 8% on Al5 (mostly p), 6% on N1 (mostly p) and 5% on N2 (mostly p), and 3% on the half of the atoms that is furthest from the defect.", "bonds_and_near_distances_that_change_most_Å_from_0_to_-1": ["Al5–B1 2.471 → 2.207", "Al4–B1 2.458 → 2.198", "N6–Al5 1.932 → 2.048", "Al4–N5 1.928 → 2.037", "N3–B1 1.596 → 1.679", "N1–B1 1.591 → 1.657"], "columns": "atom | place at x = 0, in Å from the defect's middle | move to x = 1, in Å | moments at x = 0 and 1, in μB | Bader charges likewise", "nearest_atoms": ["B1 | -1.22 -0.70 0.47 | -0.14 -0.08 0.03 | 0.34 0.00 | 1.61 0.76", "O1 | 1.22 0.70 -0.47 | 0.02 0.01 0.00 | 0.00 0.00 | -1.75 -1.75", "N1 | -2.02 0.43 -0.30 | 0.02 0.06 -0.04 | 0.07 0.00 | -2.44 -2.40", "N2 | -0.64 -1.97 -0.30 | 0.06 -0.01 -0.04 | 0.07 0.00 | -2.44 -2.40", "N3 | -0.68 -0.39 1.95 | 0.01 0.00 0.04 | 0.05 0.00 | -2.42 -2.40", "Al2 | 2.56 -0.33 0.20 | 0.00 0.00 0.00 | 0.00 0.00 | 2.50 2.50", "Al3 | 0.98 0.57 -2.28 | -0.01 -0.01 0.01 | 0.00 0.00 | 2.50 2.50", "Al4 | -3.65 -0.42 0.27 | 0.12 -0.07 0.04 | 0.08 0.00 | 2.47 2.47", "Al5 | -2.19 -2.96 0.27 | -0.01 0.15 0.04 | 0.08 0.00 | 2.47 2.47", "N4 | -3.77 -2.17 -0.39 | -0.06 -0.03 -0.05 | 0.03 0.00 | -2.50 -2.50", "N5 | -5.21 0.53 -0.35 | 0.03 -0.02 0.02 | 0.00 0.00 | -2.48 -2.47", "N6 | -2.16 -4.79 -0.35 | 0.00 0.03 0.01 | 0.00 0.00 | -2.48 -2.47"]}, "curves_in_HSE06": {"columns": "x | Q in u½Å | the cell's energy in eV above its own minimum, of B_Al–O_N(0) | of B_Al–O_N(-1). Brackets mark a point that the curve leaves out, as one charge's electrons are changing their state there or before it, and a dash one that wasn't obtained.", "points": ["-2.02 | -3.02 | 2.781 | –", "-1.41 | -2.12 | 1.366 | –", "-0.83 | -1.24 | 0.542 | (2.086)", "-0.36 | -0.54 | 0.118 | 1.474", "0.00 | 0.00 | 0.000 | 0.946", "0.25 | 0.37 | 0.066 | 0.591", "0.50 | 0.75 | 0.278 | 0.288", "0.75 | 1.12 | 0.652 | 0.078", "1.00 | 1.50 | 1.200 | 0.000", "1.34 | 2.01 | 2.249 | 0.170", "1.63 | 2.45 | 3.441 | 0.623", "1.93 | 2.89 | 4.936 | 1.421", "2.23 | 3.34 | 6.747 | 2.624"]}, "host_crystal": {"primitive_cell_Å": ["3.1071 0.0000 0.0000", "-1.5536 2.6908 0.0000", "0.0000 0.0000 4.9789"], "supercell_matrix": [[-4, 0, 0], [1, -2, 2], [2, 5, 0]], "nearest_image_Å": 12.4, "means_over_directions_in_r²SCAN": {"optical_permittivity": 4.24, "static_permittivity": 8.23, "mean_longitudinal_optical_phonon_meV": 113}, "masses_of_one_band_and_valley_in_HSE06": {"electron": {"density_of_states": 0.3, "harmonic_mean": 0.3}, "hole": {"density_of_states": 1.6, "harmonic_mean": 0.64}}}, "run_times": ["HSE06 relaxation and search for lower electronic states in our DFT code, 3 runs (160 atoms): 17 to 24 s each on one H100.", "HSE06 in our DFT code: both charges' relaxations, the points of both curves, and the searches for lower electronic states (160 atoms): 115 s on one H100.", "HSE06 relaxation of the perfect supercell, and band edges in the primitive cell, in our DFT code (160 atoms): 10 s on one H200.", "HSE06 electron–phonon couplings with the band edges in our DFT code (160 atoms): 114 s on one H100.", "DD-r²SCAN in our DFT code: both charges' relaxations, the points of both curves, and the searches for lower electronic states (160 atoms): 143 s on one H100.", "DD-r²SCAN relaxation of the perfect supercell, and band edges in the primitive cell, in our DFT code (160 atoms): 15 s on one H200.", "HISS in our DFT code: both charges' relaxations, the points of both curves, and the searches for lower electronic states (160 atoms): 200 s on one H100.", "HISS relaxation of the perfect supercell, and band edges in the primitive cell, in our DFT code (160 atoms): 26 s on one H200.", "r²SCAN in our DFT code: both charges' relaxations, the points of both curves, and the searches for lower electronic states (160 atoms): 634 s on 32 vCPUs (AMD EPYC 9755).", "r²SCAN relaxation of the perfect supercell, and band edges in the primitive cell, in our DFT code (160 atoms): 20 s on one H200."]}